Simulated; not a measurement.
{"material": "Mn₂B on 4H-SiC(000-1)", "family": "contacts to silicon carbide", "design": {"semiconductor": "4H-SiC", "face": "(000-1)", "contact": "Mn2B"}, "method": "Our DFT code. The contact is strained by up to 7% to fit the semiconductor's face, in up to eight orientations. For each, the learned potential PET-MAD searches where the two crystals end and how their outer atoms lie. Cells are ranked by its interface energy plus its energy for straining 1 nm of the contact. The lowest four, of those within 0.4 J/m² of the lowest, are relaxed in r²SCAN with PAW at 480 eV. Each alternates semiconductor and contact, with no vacuum and two interfaces, which are searched separately. Unless the face is polar, its barrier is the mean of the two. The electrostatic potential in the semiconductor's middle places the bulk's HSE06 band edges against r²SCAN's Fermi level, and the result is the mean over the cells. A cell's k-mesh is shifted to leave out the zone's centre and its other high-symmetry points, so that r²SCAN's narrow gap holds the Fermi level back less. VASP supplied the edges' small steps from the k-mesh to the true extrema, and the valence edge's rise by spin–orbit coupling.", "check_against_measurements": {"summary": "This method failed its comparison with measurements on such contacts. Against 8 published barriers of cleanly laid or reacted contacts on bare 6H-SiC, it was 0.39 eV off (root mean square), and 0.18 eV too high on average. Seven more, on oxygen-covered 3C-SiC, were 0.71 eV too low. Over all 15, the difference between two contacts was 0.51 eV off, which is worse than the 0.41 eV of predicting none, and had the right sign in only 12 of 23 pairs that differ by 0.2 eV or more. Most compounds, and interface energies, are unchecked. The calculated gaps are 0.11 to 0.14 eV under the measured ones in Hara's thesis (Kyoto University). So these values are this method's, and aren't known to be a real contact's.", "properties": {}}, "no_result": "2 of its 2 cells gave no result, as their electrons didn't reach self-consistency, their distances or energies were impossible, or their runs were lost.", "run_times": ["structure search with the learned potential PET-MAD, 3 runs (202 to 238 atoms): 1,225 to 1,336 s each on 16 vCPUs (AMD EPYC)."]}